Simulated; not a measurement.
{"formula": "C2H12BI3N2", "space_group": "P2_1/m", "property": "relaxed structure and formation energy", "method": {"name": "r²SCAN+rVV10", "program": "dft", "known_error": "On molecular and organic crystals with hydrogen in our tests, none with a Hubbard U, it put 14 formation energies 0.1 eV per atom below their measured enthalpies, and made volumes 5% too small, on average. Its competing phases and elements may have used any of our builds. Put on one zero, their energies agreed within 0.13 meV per atom in nine of ten, but about one magnetic run in fifty ended in another state."}, "notes": ["The values with spin–orbit coupling rest on a further run, with no atom moved. All the others leave it out.", "The hull is built from a list of measured and predicted phases of these elements, in the same method. Most of those were relaxed by a learned potential and then loosely by DFT, which in a few left the potential's cell as it was.", "The formation energy leaves out zero-point energy, which matters with so much hydrogen, and in our tests those of compounds rich in N–H bonds lay 0.06 to 0.19 eV per atom below their measured enthalpies.", "The cohesive energy is relative to free atoms, and not to free molecules.", "An organic compound can lie far above the hull and still keep, since its bonds change only over high barriers.", "The groups are judged by their atoms' distances, and leave out bonds to metals.", "A label such as C1 counts that element's sites, in the structure's order.", "Our list of phases has no other structure of this formula, so none was compared.", "With spin–orbit coupling a gap in r²SCAN+rVV10 is usually too narrow, so it needn't be nearer the real one than the gap without."], "caution": "Some of these results are doubtful; see the notes after them.", "values": {"formation_energy_eV_per_atom": -0.313, "energy_above_hull_meV_per_atom": 112, "cohesive_energy_eV_per_atom": 3.5, "band_gap_eV": 1.47, "gap_is_direct": true, "least_direct_gap_eV": 1.47, "density_g_per_cm3": 2.81, "volume_Å3_per_atom": 13.44, "magnetic_order": "none", "formation_energy_with_spin_orbit_eV_per_atom": -0.311, "band_gap_with_spin_orbit_eV": 1.35, "least_direct_gap_with_spin_orbit_eV": 1.35, "covalent_groups_of_non_metals_per_formula_unit": {"C2H12BN2": 1, "I3": 1}, "dimensions_of_bonding": 0, "is_polar": false, "nearest_neighbours_Å": {"H–N": 1.02, "C–H": 1.09, "H–B": 1.2, "H–I": 2.78, "I–I": 2.89}, "neighbours": {"C1 and C2": "3 H at 1.09 Å and 1 N at 1.49 Å", "H1, H2, H4 and H5": "1 C at 1.09 Å", "H3": "1 B at 1.20 Å", "H6 and H7": "1 N at 1.02 Å, facing 1 I at 2.78 to 2.79 Å (N–H···I 140 to 147°)", "B": "2 H at 1.20 Å (114° apart) and 2 N at 1.58 and 1.59 Å (N–B–N 109°)", "N1 and N2": "2 H at 1.02 Å (106 to 107° apart), 1 C at 1.49 Å and 1 B at 1.58 to 1.59 Å (C–N–B 111 to 112°)", "I1 and I3": "2 H at 2.78 to 2.79 Å (bonded to other atoms) and 1 I at 2.89 to 3.00 Å", "I2": "2 I at 2.89 and 3.00 Å (179° apart)"}, "lowest_mixture_of_other_formulas": [{"formula": "CH4", "space_group": "I-43m", "share_of_atoms": 0.5, "formation_energy_eV_per_atom": -0.258, "structure_is_from": "the Materials Project"}, {"formula": "NH4I3", "space_group": "Pnma", "share_of_atoms": 0.4, "formation_energy_eV_per_atom": -0.387, "structure_is_from": "the Materials Project"}, {"formula": "BN", "space_group": "P6_3/mmc", "share_of_atoms": 0.1, "formation_energy_eV_per_atom": -1.409, "structure_is_from": "the Materials Project"}], "energy_above_that_mixture_meV_per_atom": 112}, "measured": ["Measured at 93 K: a = 9.339 Å, b = 7.139 Å, c = 9.484 Å and β = 118.49° (Gainsford and Kemmitt, Acta Crystallographica C, 2006; COD 2015623). The relaxed volume is 3.2% smaller. In the measured cell, the relaxed fractional coordinates put every atom but H within 0.18 Å of its measured place, and every H within 0.27 Å. A measured place of H is often rough, above all where it was found with X-rays, which hardly see H and put it too near the atom that it is bonded to.", "Measured: volume 13.89 Å³/atom (93 K, diffraction)."], "structure": {"cell": {"a": 9.187, "b": 7.131, "c": 9.418, "beta": 119.37}, "sites": [["C", "2e", 0.1414, 0.25, 0.0004], ["C", "2e", 0.1642, 0.25, 0.4733], ["H", "2e", 0.2195, 0.25, 0.1324], ["H", "2e", 0.2515, 0.25, 0.4264], ["H", "4f", 0.0573, 0.1083, 0.6893], ["H", "4f", 0.0629, 0.1257, 0.96], ["H", "4f", 0.0862, 0.1252, 0.4327], ["H", "4f", 0.3246, 0.1347, 0.9643], ["H", "4f", 0.3358, 0.135, 0.6909], ["B", "2e", 0.1388, 0.25, 0.73], ["N", "2e", 0.2484, 0.25, 0.9227], ["N", "2e", 0.259, 0.25, 0.6544], ["I", "2e", 0.6364, 0.25, 0.3396], ["I", "2e", 0.6621, 0.25, 0.6582], ["I", "2e", 0.6943, 0.25, 0.9913]], "relaxed_in": "r²SCAN+rVV10", "before_relaxation": {"source": "a measured one from the Crystallography Open Database", "space_group": "P2_1/m", "cell": {"a": 9.339, "b": 7.139, "c": 9.484, "beta": 118.49}, "sites": [["C", "2e", 0.1394, 0.25, 0.0104], ["C", "2e", 0.1581, 0.25, 0.4803], ["H", "2e", 0.191, 0.25, 0.1277], ["H", "2e", 0.224, 0.25, 0.425], ["H", "4f", 0.059, 0.116, 0.7], ["H", "4f", 0.078, 0.132, 0.983], ["H", "4f", 0.096, 0.134, 0.438], ["H", "4f", 0.302, 0.162, 0.951], ["H", "4f", 0.314, 0.15, 0.692], ["B", "2e", 0.1311, 0.25, 0.7365], ["N", "2e", 0.2427, 0.25, 0.9279], ["N", "2e", 0.249, 0.25, 0.6573], ["I", "2e", 0.6343, 0.25, 0.3424], ["I", "2e", 0.6507, 0.25, 0.6512], ["I", "2e", 0.6732, 0.25, 0.9837]]}}, "notes_on_the_results": {"notes": ["DFT reaches this structure both by itself and after a learned potential has taken the relaxation's first steps. No distortion of lower symmetry was looked for, except any that an order of spins or orbitals brings, so the crystal may be unstable against one.", "The strongest bonds, judged by their lengths, form separate C₂H₁₂BN₂ and I₃ groups, and the shortest contact between those is H–H at 2.08 Å. That joins two of one kind of part, and not parts of different kinds. Between atoms other than H it is I–I at 3.57 Å.", "The formation energy is relative to graphite, H₂ molecules, α-rhombohedral B, N₂ molecules and solid I₂.", "The relaxed crystal is itself among the listed phases, and the Materials Project or the COD lists a sample in its space group.", "No moments survive from a start with parallel spins.", "The band gap is direct, at the zone-boundary point k = (0.5, 0, −0.5). The valence bands are as high at a point near k = (0, 0.2, 0.5), to within 0.01 eV. Here k is in the reciprocal axes of the conventional cell.", "In our tests on crystals of molecules, so narrow a gap in r²SCAN+rVV10 was typically 25 to 40% narrower than HSE06's, which may itself be too narrow."]}, "run_times": {"relaxation_and_ground_state": ["The learned potential PET-MAD, first guess at the structure, which DFT may not use (40 atoms): 20 s on 4 vCPUs (AMD EPYC).", "r²SCAN+rVV10 single point, 3 runs (40 atoms): from 7 s to 11 s (both of those: 24 k-points, spin-polarised) on 16 vCPUs, summing to 25 s.", "r²SCAN+rVV10 relaxation, 3 runs (40 atoms): from 19 s (18 k-points, 9 steps) to 27 s (80 k-points, 6 steps) on 16 vCPUs (AMD EPYC), summing to 72 s.", "r²SCAN+rVV10 single point with band energies, 3 runs (40 atoms, 24 k-points): from 8 s (bands at 36 k-points) to 11 s (bands at 54 k-points) on 16 vCPUs (AMD EPYC), summing to 27 s.", "r²SCAN+rVV10+SOC single point with band energies, 2 runs (40 atoms, 16 k-points): 18 s (bands at 12 k-points) and 41 s (with a search for the band edges over many further k-points) on 16 vCPUs (AMD EPYC).", "Together these used 50 vCPU-minutes."]}}